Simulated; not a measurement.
{"formula": "BaAl4Sb2O12", "space_group": "I4/m", "property": "dielectric response", "method": {"name": "r²SCAN perturbation theory, at 0 K", "program": "dft", "known_error": "In our tests against measurements, in r²SCAN, electronic permittivities of main-group and closed-shell compounds were typically 4% too high (65 crystals), and static ones under 20 were 4% off (85, mostly measured at room temperature)."}, "notes": ["The indices and the reflectance, at normal incidence, hold well below the gap and above the vibrations, and the polarisability is by Clausius and Mossotti's relation. A single permittivity is a mean over directions, and the single index and the reflectance follow from the mean electronic permittivity. The principal indices are listed lowest first, and the birefringence is their spread.", "Tensors have x along a and y in the plane of a and b, and a Born tensor is that of the atom at its site's listed position, with a row for each direction of the field. An element's sites are numbered in the structure's order.", "The listed frequencies are harmonic, at Γ and transverse, with each degenerate set given once. Stability away from Γ wasn't calculated.", "The values leave out spin–orbit coupling.", "The remaining notes are on the crystal's structure and ground state.", "The gap in r²SCAN is typically 20 to 30% too narrow, by our tests."], "values": {"static_permittivity": 11.1, "electronic_permittivity": 3.33, "ionic_permittivity": 7.73, "refractive_index": 1.82, "principal_refractive_indices": [1.813, 1.813, 1.846], "birefringence": 0.033, "reflectance_below_the_gap": 0.085, "electronic_polarisability_Å3_per_formula_unit": 22.4, "static_permittivity_tensor": [[11.2, 0, 0], [0, 11.2, 0], [0, 0, 10.8]], "electronic_permittivity_tensor": [[3.29, 0, 0], [0, 3.29, 0], [0, 0, 3.41]], "born_charges_e": [{"site": "Ba", "mean": 2.86, "tensor": [[3.19, -0.06, 0], [0.06, 3.19, 0], [0, 0, 2.19]]}, {"site": "Al", "mean": 2.98, "tensor": [[3.02, -0.32, -0.13], [-0.32, 2.67, -0.19], [0.12, 0.08, 3.24]]}, {"site": "Sb", "mean": 4.49, "tensor": [[4.13, 0.43, 0], [0.34, 4.43, 0], [0, 0, 4.91]]}, {"site": "O1", "mean": -2.03, "tensor": [[-2.11, 0.2, 0], [0.12, -1.97, 0], [0, 0, -2.0]]}, {"site": "O2", "mean": -1.97, "tensor": [[-1.3, 0, 0], [-0.03, -2.63, 0], [0, 0, -1.97]]}, {"site": "O3", "mean": -1.97, "tensor": [[-2.43, 0.05, 0.14], [0.02, -1.38, -0.02], [0.06, -0.01, -2.1]]}, {"site": "O4", "mean": -1.97, "tensor": [[-1.88, 0.02, -0.13], [0.13, -1.87, -0.28], [-0.08, -0.27, -2.15]]}], "infrared_active_frequencies_cm-1": [66, 97, 172, 221, 269, 285, 301, 308, 317, 387, 396, 405, 406, 434, 436, 496, 512, 529, 532, 590, 612, 631, 664, 665, 744, 768, 787], "permittivity_that_each_adds": [0.63, 2.35, 0.01, 0.0, 0.12, 0.09, 0.26, 0.27, 0.06, 0.26, 0.54, 0.0, 0.09, 0.34, 0.1, 0.05, 1.21, 0.86, 0.12, 0.06, 0.0, 0.02, 0.1, 0.01, 0.01, 0.06, 0.08], "other_optical_frequencies_cm-1": [84, 95, 140, 147, 159, 174, 179, 192, 193, 242, 242, 257, 261, 322, 323, 331, 356, 360, 373, 376, 384, 398, 410, 425, 432, 436, 442, 448, 460, 461, 466, 487, 493, 498, 516, 523, 534, 550, 553, 563, 584, 588, 595, 604, 615, 618, 647, 653, 687, 703, 712, 725, 727, 752, 763, 830], "highest_polar_longitudinal_frequency_cm-1": 844}, "structure": {"cell": {"a": 9.88, "c": 8.784}, "sites": [["Ba", "4e", 0, 0, 0.2153], ["Al", "16i", 0.1499, 0.3341, 0.1654], ["Sb", "8h", 0.1628, 0.6495, 0], ["O", "8h", 0.1495, 0.1997, 0], ["O", "8h", 0.1582, 0.4525, 0], ["O", "16i", 0.0382, 0.6688, 0.1743], ["O", "16i", 0.1564, 0.2024, 0.3315]], "relaxed_in": "r²SCAN", "starting_structure": "a calculated one from the Materials Project"}, "ground_state": {"method": "r²SCAN", "program": "dft", "energy_above_hull_meV_per_atom": 0, "magnetic_order": "none"}, "notes_on_the_results": {"notes": ["Of the 7.73 that the ions add to the mean permittivity, 2.35 comes from the vibration at 97 cm⁻¹ (kinetic energy 78% Ba and 10% O), 1.21 from that at 512 cm⁻¹ (57% O and 42% Al) and 0.86 from that at 529 cm⁻¹ (62% O and 36% Al). The lowest vibration that adds 0.1 or more is at 66 cm⁻¹ (80% Ba), and adds 0.63. The polar vibrations' mean frequency, weighted by what each adds and taken over inverse squares, is 136 cm⁻¹.", "The lowest optical vibration's kinetic energy is 80% Ba, and the highest one's 87% O and 11% Al.", "The structure's symmetry forbids piezoelectricity."]}, "run_times": {"this_property": ["r²SCAN DFPT Γ-point phonons, permittivity and Born charges with their ground state (38 atoms, 3×3×3 k-mesh, further k-points of its own for the field's response): 86 s on 16 vCPUs (AMD EPYC)."]}}